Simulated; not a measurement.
{"formula": "YAuSnTe3", "space_group": "Cmcm", "property": "orbital make-up of the electronic states", "method": {"name": "r²SCAN+rVV10, with Löwdin's projections of the states", "program": "our DFT code", "known_error": "In our tests on 61 crystals, our DFT code and VASP agreed within 0.05 eV on a centre and 1 point on a share nine times in ten, but another choice of orbitals often changes a share by 10 to 60% of itself, and typically moves a centre by 0.1 eV, or by 0.3 for an early metal's d and 0.7 for a metal's p."}, "notes": ["Our DFT code projects the states on free atoms' orbitals, made orthogonal by Löwdin's method, and our own script averages over energy, so counts and shares are approximate.", "A shell's centre is the mean energy of the middle 80% of its filled states, over all its element's atoms, and its marks are the means around their 10% and 90% points. Its count includes its share of the bonds, so a formally empty shell has one too.", "Energies are from the Fermi level, and states are counted down to −12 eV, or −17 for Y 4d, Sn 5s, Sn 5p, Te 5s and Te 5p. A shell may have gaps between its marks, so its centre is a mean and needn't be a level. Weight in a distant band can pull a mark far out, and the centre too.", "Densities of states are of both spins, and are converged to about 5%, except beside narrow peaks and in dips. Those at the Fermi level are averaged over about 0.1 eV, so beside a steep edge they take in its tail.", "The rest of the states lies in shells that aren't named, such as most elements' outer s, or in no orbital, as between the atoms. Most metals' empty p shells aren't projected on, so their neighbours' counts and shares take in part of that weight.", "The d shell of Y is wide enough to take in part of the neighbours' states, so its weight in the filled states and at the Fermi level can be too high.", "These states are calculated without spin–orbit coupling, which would split Au 5d, Sn 5p and Te 5p."], "caution": "The crystal's structure or ground state is in some doubt; see the notes after the results.", "values": {"filled_shells": {"Y 4d": {"electrons_per_atom": 2.0, "centre_eV": null, "lower_mark_eV": null, "upper_mark_eV": -1.1}, "Au 5d": {"electrons_per_atom": 9.7, "centre_eV": -4.6, "lower_mark_eV": -5.4, "upper_mark_eV": -2.4}, "Sn 5s": {"electrons_per_atom": 1.9, "centre_eV": -6.59, "lower_mark_eV": -8.9, "upper_mark_eV": -1.8}, "Sn 5p": {"electrons_per_atom": 1.8, "centre_eV": null, "lower_mark_eV": null, "upper_mark_eV": -1.7}, "Te 5s": {"electrons_per_atom": 1.8, "centre_eV": -11.51, "lower_mark_eV": -12.2, "upper_mark_eV": -7.7}, "Te 5p": {"electrons_per_atom": 4.5, "centre_eV": -2.94, "lower_mark_eV": -5.6, "upper_mark_eV": -1.0}}, "states_at_the_fermi_level_per_eV_per_atom": 0.022, "mean_states_per_eV_per_atom_in_ranges_from_the_fermi_level": {"−1.5 to 0 eV": 0.44, "−0.3 to 0 eV": 0.068, "0 to 0.3 eV": 0.05, "0 to 1.5 eV": 0.34}, "shares_at_the_fermi_level_percent": {"Te 5p": 44, "Sn 5p": 25, "Y 4d": 11, "Au 5d": 8, "Sn 5s": 2, "the rest": 9}, "states_at_the_fermi_level_per_eV_per_atom_of_its_element": {"Y 4d": 0.015, "Au 5d": 0.011, "Sn 5s": 0.003, "Sn 5p": 0.034, "Te 5s": 0.0, "Te 5p": 0.02}}, "structure": {"cell": {"a": 4.255, "b": 14.623, "c": 11.077}, "sites": [["Y", "4a", 0, 0, 0], ["Au", "4c", 0, 0.4718, 0.25], ["Sn", "4c", 0, 0.7773, 0.25], ["Te", "4c", 0, 0.0961, 0.25], ["Te", "8f", 0, 0.3517, 0.0569]], "relaxed_in": "r²SCAN+rVV10", "starting_structure": "a calculated one from the Open Quantum Materials Database"}, "ground_state": {"method": "r²SCAN+rVV10", "program": "our DFT code", "energy_above_hull_meV_per_atom": 67, "magnetic_order": "none"}, "notes_on_the_results": {"notes": ["Part of Y 4d lies far down, among the s bands, which pull its lower mark down to −9.5 eV, and can pull its centre too, which comes out at −3.20 eV, so neither is given as a value.", "Part of Sn 5p lies far down, among the s bands, which pull its lower mark down to −10.6 eV, and can pull its centre too, which comes out at −4.17 eV, so neither is given as a value.", "Within 1.5 eV of the Fermi level the density of states, per eV and atom and averaged over about 0.1 eV, is highest (0.83) at +1.30 eV. Within 1.5 eV of the Fermi level it is lowest (0.018) at −0.05 eV.", "The remaining notes are on the crystal's structure and ground state.", "The ground state's bands, in r²SCAN+rVV10, touch or overlap only slightly, and that functional can close a real gap."]}, "run_times": {"this_property": ["Our DFT code, r²SCAN+rVV10 single point with density of states (12 atoms, 324 k-points, 1,536-point k-mesh for the density of states): 67 s on 16 vCPUs (AMD EPYC)."]}}